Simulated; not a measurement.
{"formula": "Sc3PtAl3Si2", "space_group": "P-62m", "property": "orbital make-up of the electronic states", "method": {"name": "r²SCAN, with Löwdin's projections of the states", "program": "our DFT code", "known_error": "In our tests on 61 crystals, our DFT code and VASP agreed within 0.05 eV on a centre and 1 point on a share nine times in ten, but another choice of orbitals often changes a share by 10 to 60% of itself, and typically moves a centre by 0.1 eV, or by 0.3 for an early metal's d and 0.7 for a metal's p."}, "notes": ["Our DFT code projects the states on free atoms' orbitals, made orthogonal by Löwdin's method, and our own script averages over energy, so counts and shares are approximate.", "A shell's centre is the mean energy of the middle 80% of its filled states, over all its element's atoms, and its marks are the means around their 10% and 90% points. Its count includes its share of the bonds, so a formally empty shell has one too.", "Energies are from the Fermi level, and states are counted down to −12 eV, or −17 for Sc 3d, Al 3p and Si 3p. A shell may have gaps between its marks, so its centre is a mean and needn't be a level. Weight in a distant band can pull a mark far out, and the centre too.", "Densities of states are of both spins, and are converged to about 5%, except beside narrow peaks and in dips. Those at the Fermi level are averaged over about 0.1 eV, so beside a steep edge they take in its tail.", "The rest of the states lies in shells that aren't named, such as most elements' outer s, or in no orbital, as between the atoms. Most metals' empty p shells aren't projected on, so their neighbours' counts and shares take in part of that weight.", "The d shell of Sc is wide enough to take in part of the neighbours' states, so its weight in the filled states and at the Fermi level can be too high.", "These states are calculated without spin–orbit coupling, which would split Pt 5d."], "structure": {"cell": {"a": 6.62, "c": 4.053}, "sites": [["Sc", "3f", 0.4195, 0, 0], ["Pt", "1a", 0, 0, 0], ["Al", "3g", 0.7575, 0, 0.5], ["Si", "2d", "1/3", "2/3", 0.5]], "relaxed_in": "r²SCAN", "starting_structure": "a calculated one from the Open Quantum Materials Database"}, "values": {"filled_shells": {"Sc 3d": {"electrons_per_atom": 1.9, "centre_eV": -2.47, "lower_mark_eV": -6.4, "upper_mark_eV": -0.3}, "Pt 5d": {"electrons_per_atom": 9.0, "centre_eV": -4.81, "lower_mark_eV": -6.1, "upper_mark_eV": -3.2}, "Al 3p": {"electrons_per_atom": 2.3, "centre_eV": -4.29, "lower_mark_eV": -9.0, "upper_mark_eV": -1.2}, "Si 3p": {"electrons_per_atom": 3.2, "centre_eV": -3.53, "lower_mark_eV": -6.5, "upper_mark_eV": -1.8}}, "states_at_the_fermi_level_per_eV_per_atom": 0.41, "mean_states_per_eV_per_atom_in_ranges_from_the_fermi_level": {"−1.5 to 0 eV": 0.26, "−0.3 to 0 eV": 0.37, "0 to 0.3 eV": 0.42, "0 to 1.5 eV": 0.62}, "shares_at_the_fermi_level_percent": {"Sc 3d": 57, "Al 3p": 19, "Si 3p": 7, "Pt 5d": 7, "the rest": 10}, "states_at_the_fermi_level_per_eV_per_atom_of_its_element": {"Sc 3d": 0.7, "Pt 5d": 0.25, "Al 3p": 0.23, "Si 3p": 0.13}}, "ground_state": {"method": "r²SCAN", "program": "our DFT code", "energy_above_hull_meV_per_atom": 0, "magnetic_order": "none"}, "notes_on_the_results": {"notes": ["Within 1.5 eV of the Fermi level the density of states, per eV and atom and averaged over about 0.1 eV, is highest (0.96) at +0.70 eV. Within 1.5 eV of the Fermi level it is lowest (0.13) at −0.95 eV."]}, "run_times": {"this_property": ["Our DFT code, r²SCAN single point with density of states (9 atoms, 324 k-points, 2,304-point k-mesh for the density of states): 17 s on 16 vCPUs (AMD EPYC)."]}}